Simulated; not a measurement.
{"formula": "ScRuP", "space_group": "P-62m", "property": "phonon spectrum", "method": {"name": "harmonic phonons by finite displacements in r²SCAN", "program": "The DFT code for the forces and phonopy 4.13 for the interpolation, with our own scripts for the force constants and sums", "known_error": "In our tests on crystals that r²SCAN makes metals without moments, the entropy at 298 K was typically 2% from the measured one and at worst 13% too low (13 crystals), the highest optical frequency at Γ, without any longitudinal shift, typically 4% and at worst 14% (14), and the zone's boundary wasn't tested."}, "notes": ["The force constants are from frozen waves at 6 distinct wavevectors, on a superlattice that is at least 13 Å across. The softest waves were calculated again with more k-points.", "The electrons are smeared by 0.15 eV, which weakens any anomaly that comes from the Fermi surface.", "The sums over the modes are given whether or not the crystal survives to each temperature, and leave out anharmonicity, thermal expansion and the electrons' part.", "The k-points can move a metal's low modes far: in our tests a denser mesh raised one by half in one metal, and made a large imaginary one real in another.", "An instability that the Fermi surface causes between the calculated wavevectors could be missed, as could a weak one to a uniform strain.", "The Debye temperature is that of a Debye spectrum with the same mean frequency, and can lie far from the usual one, which rests on the sound waves.", "The dispersion's lines are in the reciprocal axes of the conventional cell, and run from Γ up to the wave that doubles the primitive cell. A point with * is interpolated, which is least sure for the lowest branches, and can make a real mode imaginary."], "caution": "Some of these results are doubtful; see the notes after them.", "structure": {"cell": {"a": 6.54, "c": 3.618}, "sites": [["Sc", "3f", 0.41, 0, 0], ["Ru", "3g", 0.7569, 0, 0.5], ["P", "1a", 0, 0, 0], ["P", "2d", "1/3", "2/3", 0.5]], "relaxed_in": "r²SCAN", "starting_structure": "a calculated one from the Materials Project"}, "values": {"has_imaginary_modes": null, "highest_frequency_cm-1": 416, "optical_frequencies_at_gamma_cm-1": [123, 123, 139, 170, 170, 178, 202, 202, 229, 229, 229, 238, 238, 266, 273, 274, 342, 342, 345, 350, 350, 362, 373, 373], "frequencies_at_zone_boundary_cm-1": {"L": [7, 47, 79, 121, 142, 150, 182, 191, 194, 195, 209, 216, 221, 226, 228, 234, 236, 249, 328, 343, 346, 351, 358, 358, 362, 376, 403], "A": [63, 63, 102, 110, 110, 162, 188, 188, 199, 199, 206, 216, 217, 229, 229, 233, 233, 286, 328, 328, 345, 346, 346, 362, 372, 372, 416], "M": [93, 107, 108, 118, 127, 155, 159, 175, 185, 188, 190, 213, 218, 226, 226, 243, 254, 271, 307, 328, 338, 347, 352, 355, 362, 363, 366]}, "dispersion_cm-1": {"(ζ, 0, 0)": {"ζ = 0": [0, 0, 0, 123, 123, 139, 170, 170, 178, 202, 202, 229, 229, 229, 238, 238, 266, 273, 274, 342, 342, 345, 350, 350, 362, 373, 373], "ζ = 1/4*": [57, 63, 100, 119, 121, 144, 159, 174, 181, 195, 208, 210, 223, 227, 237, 244, 259, 266, 291, 338, 343, 345, 347, 352, 362, 368, 371], "ζ = 1/2": [93, 107, 108, 118, 127, 155, 159, 175, 185, 188, 190, 213, 218, 226, 226, 243, 254, 271, 307, 328, 338, 347, 352, 355, 362, 363, 366]}, "(ζ, ζ, 0)": {"ζ = 0": [0, 0, 0, 123, 123, 139, 170, 170, 178, 202, 202, 229, 229, 229, 238, 238, 266, 273, 274, 342, 342, 345, 350, 350, 362, 373, 373], "ζ = 1/3*": [98, 112, 112, 129, 129, 129, 169, 169, 192, 192, 194, 215, 215, 225, 237, 238, 238, 273, 318, 318, 348, 348, 348, 355, 361, 361, 363], "ζ = 1/2": [93, 107, 108, 118, 127, 155, 159, 175, 185, 188, 190, 213, 218, 226, 226, 243, 254, 271, 307, 328, 338, 347, 352, 355, 362, 363, 366]}, "(0, 0, ζ)": {"ζ = 0": [0, 0, 0, 123, 123, 139, 170, 170, 178, 202, 202, 229, 229, 229, 238, 238, 266, 273, 274, 342, 342, 345, 350, 350, 362, 373, 373], "ζ = 1/4": [80, 80, 98, 99, 99, 173, 190, 190, 193, 202, 202, 214, 214, 220, 234, 234, 237, 253, 330, 339, 339, 349, 349, 352, 361, 361, 400], "ζ = 1/2": [63, 63, 102, 110, 110, 162, 188, 188, 199, 199, 206, 216, 217, 229, 229, 233, 233, 286, 328, 328, 345, 346, 346, 362, 372, 372, 416]}}, "density_of_states": {"bin_width_cm-1": 25, "percent_of_modes": [0, 1, 3, 5, 5, 4, 5, 14, 12, 11, 6, 0, 2, 14, 14, 2, 1]}, "mean_frequency_cm-1": 236, "mean_frequency_by_element_cm-1": {"Sc": 232, "Ru": 164, "P": 313}, "debye_temperature_of_the_mean_frequency_K": 453, "widest_gap_cm-1": 0, "zero_point_energy_meV_per_atom": 43.9, "vibrational_free_energy_meV_per_atom": {"50 K": 44, "100 K": 41, "200 K": 29, "298 K": 6, "600 K": -103, "1000 K": -306}, "vibrational_entropy_J_per_K_mol_atoms": {"50 K": 1.8, "100 K": 6.8, "200 K": 17.6, "298 K": 25.9, "600 K": 42.3, "1000 K": 54.7}, "isochoric_heat_capacity_J_per_K_mol_atoms": {"50 K": 3.8, "100 K": 11.2, "200 K": 19.4, "298 K": 22.1, "600 K": 24.2, "1000 K": 24.7}, "isochoric_specific_heat_at_298_K_J_per_g_K": 0.375, "mean_on_site_force_constant_N_per_m": {"Sc": 154, "Ru": 193, "P": 191}, "rms_displacement_along_one_axis_at_298_K_Å": null, "rms_displacement_along_one_axis_at_0_K_Å": null, "rms_displacement_by_axis_at_298_K_Å": null}, "ground_state": {"method": "r²SCAN", "program": "dft", "energy_above_hull_meV_per_atom": 0, "magnetic_order": "none"}, "notes_on_the_results": {"notes": ["The mode of 7 cm⁻¹ at L is within the calculation's noise of zero, and so might be imaginary.", "The zone's boundary is listed only where a wave doubles the cell. The softest mode there has 72% of its kinetic energy on Ru, 17% on P and 11% on Sc. P moves furthest.", "The spectrum has no gap wider than 6 cm⁻¹.", "A mode at Γ or on the zone's boundary is too soft, beside the calculation's noise, to be sure of its frequency or that it's real, so the displacements are unsettled and may be far off, and the sums at 50 to 200 K are less sure than the rest."]}, "run_times": {"this_property": ["r²SCAN single point (9 atoms, 1,024 k-points): 28 s on 4 vCPUs (AMD EPYC).", "r²SCAN single point, 48 runs: from 21 s (9 atoms, 2,880 k-points) to 4.8 min (18 atoms, 1,440 k-points) on 16 vCPUs (AMD EPYC), summing to 86 min.", "phonopy, phonon spectrum and thermal properties from given force constants (9 atoms): 2 s on 4 vCPUs (Intel Xeon).", "phonopy, phonon density of states from given force constants (9 atoms): 3 s on 4 vCPUs (Intel Xeon).", "phonopy, phonon dispersion from given force constants (9 atoms): 2 s on 4 vCPUs (Intel Xeon).", "Together these used 23 vCPU-hours."]}}